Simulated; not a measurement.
{"formula": "Hg2P3Cl", "space_group": "C2/c", "property": "point defect", "of": {"defect": "S on Cl's site"}, "method": {"name": "HSE06 supercell at one k-point, with the atoms held where r²SCAN left them after a search in PBEsol, and corrected for its size", "program": "VASP 6.6.1, with our DFT code for the band gap and the permittivities, and pydefect 0.10.1 for the correction"}, "notes": ["Charges from +1 to −1 were calculated, in a supercell of 48 atoms whose images lie 10.2 Å apart. There, at one mean-value k-point, away from Γ, VASP relaxed ten defect structures with PBEsol, and then, with r²SCAN, the best at each charge that the defect held. A relaxation stops, often at its first step in the second functional, once it is predicted to gain under 4 meV more in the first or 8 meV in the second, and that gain is counted. One that runs out of steps may have up to 50 meV left. The size correction (after Kumagai and Oba) uses a static permittivity of 17 to 22 by axis.", "VASP then ran HSE06 on four of the defect's structures and on the perfect cell, with the atoms held. Those are the states that were stable in r²SCAN or might become so, and the hybrid hasn't tested any other charge. The valence-band top is the perfect cell's highest level, moved by r²SCAN's step from its k-point to the true top, and the gap of 1.7 eV is HSE06's by our DFT code. These values leave out spin–orbit coupling, which hardly changes the ground state's gap.", "The remaining notes are on the crystal's structure and ground state.", "The gap in r²SCAN is typically 20 to 30% too narrow, by our tests."], "caution": "Some of these results are doubtful; see the notes after them.", "structure": {"cell": {"a": 7.902, "b": 8.888, "c": 7.697, "beta": 97.99}, "sites": [["Hg", "8f", 0.2238, 0.1352, 0.1673], ["P", "4e", 0, 0.306, 0.25], ["P", "8f", 0.117, 0.4426, 0.4736], ["Cl", "4e", 0, 0.8722, 0.25]], "relaxed_in": "r²SCAN", "starting_structure": "a calculated one from the Materials Project"}, "values": {"host_band_gap_eV": 1.74, "stable_charges": [1, -1], "transition_levels": [{"charges": "+1/-1", "above_valence_band_eV": 0.81, "below_conduction_band_eV": 0.93}]}, "ground_state": {"method": "r²SCAN", "program": "our DFT code", "energy_above_hull_meV_per_atom": 0, "magnetic_order": "none"}, "notes_on_the_results": {"notes": ["As the Fermi level rises through the gap, the defect's charge goes from +1 to −1. (+1/−1) lies 0.81 eV above the valence-band top and 0.93 eV below the conduction-band bottom. It takes more than one electron at once (negative U), and there the charge 0 lies 0.66 eV higher.", "Counting from the valence-band top, the study from r²SCAN's energies, in the same gap, has (+1/−1) at 0.69 eV.", "At a charge of −1, it has 5 Hg at 2.66 to 3.12 Å, where Cl had 6 Hg at 3.04 to 3.45 Å (of which 1 Hg is now 3.69 Å away). At a charge of +1, it has 1 P at 2.07 Å and 3 Hg at 2.54 to 3.11 Å, where Cl had 6 Hg at 3.04 to 3.45 Å (of which 3 Hg are now 3.59 to 5.18 Å away), and lies 2.5 Å off the site, and one Hg atom has moved 1.0 Å away from the defect's site.", "At a charge of +1 it has moved so far that it is really an interstitial beside a vacancy. Only the nearest neighbours are listed, so longer bonds may be left out."], "on_the_method": {"known_error": "Only two deep acceptors' levels were checked, which were 0.06 and 0.13 eV deeper than measured."}}, "run_times": {"this_property": ["Our DFT code, r²SCAN single point (12 atoms, 36 k-points): 8 s on 4 vCPUs (AMD EPYC).", "Our DFT code, r²SCAN single point (12 atoms, 192 k-points): 7 s on 16 vCPUs (AMD EPYC).", "Our DFT code, HSE06 single point with band energies (12 atoms, 63 k-points, bands at 3 k-points): 2.4 min on 16 vCPUs (AMD EPYC).", "Our DFT code, r²SCAN single point with band energies (12 atoms, 75 k-points, bands at 4 k-points): 11 s on 4 vCPUs (AMD EPYC).", "Our DFT code, r²SCAN DFPT Γ-point phonons, permittivity and Born charges with their ground state (12 atoms, 60 k-points, further k-points of its own for the field's response): 69 s on 16 vCPUs (Intel Xeon).", "pydefect, finite-size charge corrections, 31 runs: 2 to 4 s each on 4 vCPUs, summing to 83 s.", "Its runs, timed or not, include those on the perfect crystal, and the semilocal search for the defect's structures."]}}